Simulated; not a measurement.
{"formula": "C6H16Br2GeP2", "space_group": "C2/c", "property": "orbital make-up of the electronic states", "method": {"name": "r²SCAN+rVV10, with Löwdin's projections of the states", "program": "our DFT code", "known_error": "In our tests on 61 crystals, our DFT code and VASP agreed within 0.05 eV on a centre and 1 point on a share nine times in ten, but another choice of orbitals often changes a share by 10 to 60% of itself, and typically moves a centre by 0.1 eV, or by 0.3 for an early metal's d and 0.7 for a metal's p."}, "notes": ["Our DFT code projects the states on free atoms' orbitals, made orthogonal by Löwdin's method, and our own script averages over energy, so counts and shares are approximate.", "A shell's centre is the mean energy of the middle 80% of its filled states, over all its element's atoms, and its marks are the means around their 10% and 90% points. Its count includes its share of the bonds, so a formally empty shell has one too.", "Energies are from the valence-band top, and states are counted down to −12 eV, or −17 for Ge 4s, Ge 4p, C 2p, P 3p and Br 4p. A shell may have gaps between its marks, so its centre is a mean and needn't be a level. Weight in a distant band can pull a mark far out, and the centre too.", "The shares of the highest filled and the lowest empty state are means over any states that are degenerate with them. Those within 0.3 eV can differ, since a flatter band nearby can outweigh that state.", "The rest of the states lies in shells that aren't named, such as most elements' outer s, or in no orbital, as between the atoms.", "These states are calculated without spin–orbit coupling, which would split Br 4p.", "The remaining notes are on the crystal's structure and ground state.", "In a crystal of molecules, the gap in r²SCAN+rVV10 was typically 35 to 45% narrower than by G₀W₀ in our tests."], "structure": {"cell": {"a": 9.603, "b": 10.838, "c": 12.281, "beta": 110.15}, "sites": [["Ge", "4e", 0, 0.0194, 0.25], ["C", "8f", 0.0323, 0.2195, 0.0239], ["C", "8f", 0.0783, 0.3321, 0.2473], ["C", "8f", 0.1915, 0.3177, 0.7925], ["P", "8f", 0.1111, 0.1913, 0.1777], ["H", "8f", 0.049, 0.1382, 0.9774], ["H", "8f", 0.0856, 0.2394, 0.5004], ["H", "8f", 0.0894, 0.2993, 0.0044], ["H", "8f", 0.0957, 0.4108, 0.1974], ["H", "8f", 0.1338, 0.3341, 0.7005], ["H", "8f", 0.1617, 0.3368, 0.3345], ["H", "8f", 0.1551, 0.2307, 0.819], ["H", "8f", 0.1696, 0.3932, 0.8434], ["Br", "8f", 0.2481, 0.0364, 0.4455]], "relaxed_in": "r²SCAN+rVV10", "starting_structure": "a measured one from the Crystallography Open Database"}, "values": {"filled_shells": {"Ge 4s": {"electrons_per_atom": 1.8, "centre_eV": -5.84, "lower_mark_eV": -10.3, "upper_mark_eV": -0.1}, "Ge 4p": {"electrons_per_atom": 2.2, "centre_eV": null, "lower_mark_eV": null, "upper_mark_eV": -0.2}, "C 2p": {"electrons_per_atom": 3.5, "centre_eV": null, "lower_mark_eV": null, "upper_mark_eV": -3.1}, "P 3p": {"electrons_per_atom": 2.8, "centre_eV": null, "lower_mark_eV": null, "upper_mark_eV": -1.6}, "H 1s": {"electrons_per_atom": 0.6, "centre_eV": -5.44, "lower_mark_eV": -8.9, "upper_mark_eV": -3.3}, "Br 4p": {"electrons_per_atom": 5.6, "centre_eV": -1.26, "lower_mark_eV": -2.7, "upper_mark_eV": -0.5}}, "shares_within_0.3_eV_of_the_valence_band_top_percent": {"Br 4p": 53, "Ge 4s": 18, "Ge 4p": 17, "P 3p": 5, "C 2p": 4, "H 1s": 1, "the rest": 2}, "shares_within_0.3_eV_of_the_conduction_band_bottom_percent": {"Ge 4p": 40, "Br 4p": 14, "P 3p": 13, "C 2p": 7, "H 1s": 6, "the rest": 20}, "shares_of_the_highest_filled_state_percent": {"Br 4p": 48, "Ge 4p": 19, "Ge 4s": 17, "P 3p": 7, "C 2p": 5, "H 1s": 1, "the rest": 2}, "shares_of_the_lowest_empty_state_percent": {"Ge 4p": 33, "P 3p": 13, "Br 4p": 12, "H 1s": 10, "C 2p": 5, "Ge 4s": 1, "the rest": 25}}, "ground_state": {"method": "r²SCAN+rVV10", "program": "our DFT code", "energy_above_hull_meV_per_atom": 23, "magnetic_order": "none"}, "notes_on_the_results": {"notes": ["Part of Ge 4p lies far down, among the s bands, which pull its lower mark down to −9.4 eV, and can pull its centre too, which comes out at −2.36 eV, so neither is given as a value.", "Part of C 2p lies far down, among the s bands, which pull its lower mark down to −8.1 eV, and can pull its centre too, which comes out at −5.24 eV, so neither is given as a value.", "Part of P 3p lies far down, among the s bands, which pull its lower mark down to −12.7 eV, and can pull its centre too, which comes out at −5.26 eV, so neither is given as a value."]}, "run_times": {"this_property": ["Our DFT code, r²SCAN+rVV10 single point with density of states (54 atoms, 48 k-points, 320-point k-mesh for the density of states): 73 s on 16 vCPUs (AMD EPYC)."]}}